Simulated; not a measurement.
{"material": "Hf₂Cu on AlP(110)", "family": "metallic compounds on III–V and II–VI semiconductors", "design": {"semiconductor": "AlP", "face": "(110)", "contact": "Hf2Cu"}, "name": "Hf₂Cu on AlP(110)", "semiconductor": "AlP", "semiconductor_face": "(110)", "contact": "Hf2Cu", "contact_structure": "relaxed from COD 1524980", "contact_space_group": "I4/mmm", "spin": "none, so any magnetic order is left out", "terminating_element": null, "segregated_element": null, "method": "Periodic cells of alternating semiconductor and contact, each with two interfaces and its own orientation of the contact, which takes the strain. The learned potential PET-MAD chose each cell's endings and arrangement. Our DFT code then relaxed all but the semiconductor's middle in r²SCAN (PAW, 480 eV). A barrier joins r²SCAN's Fermi level to the bulk's HSE06 band edges through the electrostatic potential in that middle, with spin–orbit coupling in the valence edge. It and the interface energy are means of the cell's two interfaces. The interface energy is against the bulk semiconductor and the strained contact, whose strain energy is the learned potential's, at the chemical potentials given, which are in the middle of any range that is left free, and against the pure element for any added atoms. That with no reservoir has each cell at the potentials that favour it least, of those that the two crystals allow. A relaxation has settled once its forces are under 0.12 eV/Å and the next step promises under 0.03 eV, or once they are under 0.35 eV/Å and two steps have gained under 0.03 eV.", "check_against_measurements": {"summary": "This method failed its comparison with measurements on such contacts. Against 47 published barriers of cleanly laid contacts on III–V crystals, nearly all pure metals and two on an antimony-covered face, it was 0.30 eV off (root mean square), and 0.19 eV too low on average. The difference between two contacts on one crystal was 0.22 eV off, which is worse than the 0.17 eV of predicting none, though the difference between two semiconductors under one metal did beat that. These compounds, the ordered alloys and interface energies are unchecked. So these values are this method's, and aren't known to be a real contact's.", "properties": {}}, "notes": ["every interface is clean and at 0 K; the search lets the outer 3 to 4 Å of each crystal mix, which for a reactive metal can take up most or all of the contact, as that may be only 11 Å thick", "the search is short and can miss the lowest arrangement, and the barriers have no image lowering or band bending", "the k-mesh is shifted to leave out the zone's centre, so states at a band's very edge aren't sampled; a negative barrier means that the Fermi level lies in the band, and its size is rough", "VASP supplied the band edges' small steps from the k-mesh to the true extrema, and the spin–orbit shift"], "caution": "Some of these results are doubtful; see the notes after them.", "electron_barrier_eV": 0.48, "hole_barrier_eV": 1.78, "hse06_band_gap_eV": 2.26, "interface_energy_J_per_m2": 0.13, "interface_energy_with_no_reservoir_J_per_m2": 0.74, "values_are": "means over the cells", "cells_without_a_result": 0, "barrier_standard_error_eV": 0.1, "barrier_standard_error_is": "from the 0.14 eV by which such a contact's cells usually scatter", "chemical_potentials_against_the_elements_eV": {"Al": -0.75, "P": -0.75, "Hf": -0.12, "Cu": -0.23}, "cells": [{"contact_face": "(001)", "contact_strains_percent": [0.0, -5.7], "area_angstrom2": 84.7, "formula": "Al48Cu18Hf54P52", "electron_barrier_eV": 0.51, "hole_barrier_eV": 1.75, "interface_energy_J_per_m2": 0.05, "k_mesh": [4, 2, 1], "largest_force_eV_per_angstrom": 0.055, "relaxation_settled": true, "thickest_mixed_layer_angstrom": 2.9, "contact_atoms": 72, "contact_atoms_over_3.6_angstrom_from_the_semiconductors": 40, "structure_from_the_learned_potential": {"lattice_angstrom": [[3.869, 5.472, 0.0], [-11.608, 5.472, 0.0], [-2.048, 3.82, 39.773]], "species": ["Hf", "Hf", "Hf", "Hf", "Hf", "Hf", "Hf", "Hf", "Hf", "P", "Hf", "Hf", "Hf", "Hf", "Hf", "Hf", "Hf", "Hf", "P", "P", "Al", "Al", "Al", "P", "P", "Hf", "Hf", "P", "Al", "P", "P", "Al", "Al", "Al", "P", "Al", "Al", "Al", "Al", "P", "P", "P", "P", "Al", "P", "Al", "P", "Al", "P", "Al", "P", "Al", "P", "Al", "P", "Al", "P", "Al", "P", "Al", "P", "Al", "P", "Al", "P", "Al", "P", "Al", "P", "Al", "P", "Al", "P", "Al", "P", "Al", "P", "Al", "P", "Al", "P", "Al", "P", "Al", "P", "Al", "P", "Al", "P", "Al", "P", "Al", "P", "Al", "P", "Al", "P", "Al", "P", "P", "P", "P", "P", "Al", "Al", "Al", "Al", "Al", "Al", "Al", "P", "P", "P", "Al", "P", "Al", "Hf", "P", "Hf", "Hf", "Hf", "Hf", "Hf", "Hf", "Hf", "P", "P", "Hf", "Hf", "Hf", "Hf", "Hf", "Hf", "Hf", "Hf", "Hf", "Cu", "Cu", "Cu", "Cu", "Cu", "Cu", "Cu", "Cu", "Cu", "Hf", "Hf", "Hf", "Hf", "Hf", "Hf", "Hf", "Hf", "Hf", "Hf", "Hf", "Hf", "Hf", "Hf", "Hf", "Hf", "Hf", "Hf", "Cu", "Cu", "Cu", "Cu", "Cu", "Cu", "Cu", "Cu", "Cu"], "cartesian_positions_angstrom": [[-8.231, 8.96, -16.232], [-8.602, 5.925, -16.177], [-2.614, 4.579, -16.14], [-5.63, 5.224, -16.129], [-2.168, 7.615, -16.062], [0.358, 3.976, -16.117], [-0.018, 0.937, -16.108], [-5.303, 8.399, -15.998], [0.911, 6.957, -15.898], [-9.872, 7.722, -14.485], [-7.269, 4.009, -13.921], [-4.086, 6.507, -13.932], [-4.236, 3.353, -13.851], [-1.076, 5.698, -13.783], [-7.237, 7.297, -13.778], [2.142, 4.893, -13.784], [-10.203, 5.166, -13.717], [-0.834, 2.58, -13.68], [-8.24, 5.507, -12.002], [-3.149, 4.922, -12.004], [0.851, 7.007, -11.999], [-5.234, 8.218, -11.929], [-2.181, 7.727, -11.907], [0.24, 4.33, -11.873], [-7.676, 9.364, -11.856], [-9.698, 7.817, -11.792], [-5.686, 5.321, -11.692], [-1.94, 1.291, -9.805], [-7.787, 10.769, -9.787], [-5.644, 6.975, -9.722], [-1.787, 6.965, -9.643], [0.013, 5.377, -9.669], [-3.607, 5.554, -9.634], [-7.795, 5.712, -9.58], [-9.842, 6.824, -9.458], [-1.948, 2.655, -7.81], [-5.775, 8.249, -7.71], [-1.885, 8.284, -7.719], [-9.745, 8.21, -7.602], [-7.774, 9.519, -7.768], [-7.708, 4.153, -7.782], [-3.8, 4.123, -7.763], [-0.059, 4.076, -7.717], [-7.726, 5.481, -5.791], [-5.777, 6.838, -5.819], [-3.83, 5.479, -5.799], [-1.925, 6.877, -5.816], [-0.014, -0.027, -5.815], [-9.684, 6.8, -5.748], [-0.023, 5.475, -5.795], [-1.942, 1.346, -5.834], [-5.804, 8.208, -3.869], [-7.738, 4.104, -3.869], [-5.804, 2.736, -3.869], [-3.869, 4.104, -3.869], [1.935, 2.736, -3.869], [-7.738, 9.576, -3.869], [-1.935, 2.736, -3.869], [0.0, 4.104, -3.869], [-7.738, 5.472, -1.935], [-5.804, 6.84, -1.935], [-3.869, 5.472, -1.935], [-1.935, 6.84, -1.935], [0.0, 0.0, -1.935], [-9.673, 6.84, -1.935], [0.0, 5.472, -1.935], [-1.935, 1.368, -1.935], [-5.804, 8.208, 0.0], [-7.738, 4.104, 0.0], [-5.804, 2.736, 0.0], [-3.869, 4.104, 0.0], [1.935, 2.736, 0.0], [-7.738, 9.576, 0.0], [-1.935, 2.736, 0.0], [0.0, 4.104, 0.0], [-7.738, 5.472, 1.935], [-5.804, 6.84, 1.935], [-3.869, 5.472, 1.935], [-1.935, 6.84, 1.935], [0.0, 0.0, 1.935], [-9.673, 6.84, 1.935], [0.0, 5.472, 1.935], [-1.935, 1.368, 1.935], [-5.804, 8.208, 3.869], [-7.738, 4.104, 3.869], [-5.804, 2.736, 3.869], [-3.869, 4.104, 3.869], [1.935, 2.736, 3.869], [-7.738, 9.576, 3.869], [-1.935, 2.736, 3.869], [0.0, 4.104, 3.869], [-7.712, 5.454, 5.838], [-5.824, 6.877, 5.87], [-3.915, 5.5, 5.765], [-1.953, 6.828, 5.806], [0.002, -0.036, 5.83], [-9.664, 6.795, 5.848], [0.004, 5.523, 5.724], [-1.918, 1.361, 5.752], [0.019, 4.125, 7.591], [-7.739, 9.537, 7.81], [-3.967, 4.134, 7.687], [-7.695, 4.078, 7.806], [-9.712, 8.191, 7.754], [-1.938, 8.112, 7.782], [-5.773, 8.206, 7.863], [-1.977, 2.873, 7.541], [0.076, 5.284, 9.639], [-3.844, 5.502, 9.596], [-8.21, 10.716, 9.853], [-1.856, 6.727, 9.774], [-2.047, 1.457, 9.365], [-5.421, 7.307, 10.103], [-7.443, 4.455, 10.16], [-10.054, 7.35, 10.004], [-0.572, 2.794, 10.706], [-7.798, 7.504, 11.216], [-3.85, 3.794, 11.333], [1.551, 4.021, 12.019], [-1.721, 5.008, 11.942], [-1.985, 7.958, 12.136], [-5.57, 5.549, 12.155], [-4.952, 8.778, 12.352], [-10.747, 6.153, 12.246], [-2.7, 1.565, 11.982], [-8.21, 5.817, 13.09], [-7.542, 9.206, 13.088], [-0.685, 2.94, 13.956], [-3.744, 3.663, 14.123], [-3.478, 6.626, 14.322], [-9.37, 7.824, 14.457], [-0.415, 6.089, 14.364], [-6.429, 7.229, 14.506], [2.588, 5.462, 14.504], [-6.8, 4.14, 14.576], [-9.858, 4.838, 14.914], [0.316, 1.418, 16.148], [-7.693, 8.887, 16.362], [-8.01, 6.101, 16.38], [-2.491, 1.975, 16.025], [0.791, 4.098, 16.088], [-1.582, 7.843, 16.102], [-2.031, 4.682, 16.043], [-4.637, 8.304, 16.253], [-5.093, 5.448, 16.22], [-9.83, 4.79, 18.072], [-6.329, 7.233, 18.066], [-6.84, 4.174, 17.992], [2.648, 5.403, 17.891], [-9.442, 7.816, 17.985], [-0.327, 6.021, 17.886], [-0.835, 3.006, 17.957], [-3.306, 6.604, 17.927], [-3.824, 3.587, 17.9], [0.459, 1.17, 20.125], [-7.678, 9.039, 20.199], [-8.107, 6.009, 20.196], [-2.539, 1.774, 20.108], [0.95, 4.223, 20.111], [-1.655, 7.816, 20.136], [-2.076, 4.786, 20.106], [-4.643, 8.448, 20.238], [-5.064, 5.379, 20.108], [-0.734, 2.998, 21.851], [2.708, 5.462, 21.902], [-9.462, 7.77, 21.957], [-3.897, 3.669, 21.892], [-0.4, 5.995, 21.852], [-6.699, 4.262, 21.961], [-3.412, 6.496, 21.924], [-9.947, 4.982, 21.989], [-6.271, 7.008, 21.976]]}, "structure_relaxed_in_r2scan": {"lattice_angstrom": [[3.869, 5.472, 0.0], [-11.608, 5.472, 0.0], [-2.092, 3.842, 39.856]], "species": ["Hf", "Hf", "Hf", "Hf", "Hf", "Hf", "Hf", "Hf", "Hf", "P", "Hf", "Hf", "Hf", "Hf", "Hf", "Hf", "Hf", "Hf", "P", "P", "Al", "Al", "Al", "P", "P", "Hf", "Hf", "P", "Al", "P", "P", "Al", "Al", "Al", "P", "Al", "Al", "Al", "Al", "P", "P", "P", "P", "Al", "P", "Al", "P", "Al", "P", "Al", "P", "Al", "P", "Al", "P", "Al", "P", "Al", "P", "Al", "P", "Al", "P", "Al", "P", "Al", "P", "Al", "P", "Al", "P", "Al", "P", "Al", "P", "Al", "P", "Al", "P", "Al", "P", "Al", "P", "Al", "P", "Al", "P", "Al", "P", "Al", "P", "Al", "P", "Al", "P", "Al", "P", "Al", "P", "P", "P", "P", "P", "Al", "Al", "Al", "Al", "Al", "Al", "Al", "P", "P", "P", "Al", "P", "Al", "Hf", "P", "Hf", "Hf", "Hf", "Hf", "Hf", "Hf", "Hf", "P", "P", "Hf", "Hf", "Hf", "Hf", "Hf", "Hf", "Hf", "Hf", "Hf", "Cu", "Cu", "Cu", "Cu", "Cu", "Cu", "Cu", "Cu", "Cu", "Hf", "Hf", "Hf", "Hf", "Hf", "Hf", "Hf", "Hf", "Hf", "Hf", "Hf", "Hf", "Hf", "Hf", "Hf", "Hf", "Hf", "Hf", "Cu", "Cu", "Cu", "Cu", "Cu", "Cu", "Cu", "Cu", "Cu"], "cartesian_positions_angstrom": [[-8.176, 8.955, -16.223], [-8.587, 5.912, -16.22], [-2.578, 4.548, -16.088], [-5.598, 5.208, -16.12], [-2.121, 7.596, -16.025], [0.42, 3.968, -16.174], [0.021, 0.932, -16.162], [-5.249, 8.348, -15.997], [0.934, 6.947, -15.901], [-9.844, 7.698, -14.52], [-7.229, 3.962, -13.878], [-4.114, 6.524, -13.898], [-4.192, 3.327, -13.822], [-1.108, 5.741, -13.725], [-7.236, 7.31, -13.78], [2.196, 4.899, -13.786], [-10.169, 5.108, -13.747], [-0.827, 2.6, -13.789], [-8.243, 5.523, -12.037], [-3.174, 4.908, -11.96], [0.971, 6.929, -12.008], [-5.242, 8.255, -11.933], [-2.202, 7.75, -11.853], [0.264, 4.328, -11.904], [-7.703, 9.351, -11.86], [-9.717, 7.768, -11.833], [-5.701, 5.332, -11.657], [-1.969, 1.264, -9.777], [-7.81, 10.756, -9.841], [-5.673, 6.964, -9.692], [-1.781, 6.964, -9.621], [0.003, 5.356, -9.687], [-3.62, 5.591, -9.608], [-7.83, 5.701, -9.61], [-9.864, 6.811, -9.471], [-1.972, 2.643, -7.819], [-5.794, 8.259, -7.7], [-1.908, 8.294, -7.718], [-9.747, 8.217, -7.63], [-7.785, 9.531, -7.776], [-7.728, 4.161, -7.782], [-3.818, 4.129, -7.761], [-0.081, 4.061, -7.722], [-7.737, 5.484, -5.803], [-5.787, 6.84, -5.809], [-3.837, 5.482, -5.808], [-1.929, 6.881, -5.81], [-0.025, -0.025, -5.832], [-9.692, 6.81, -5.754], [-0.029, 5.469, -5.813], [-1.954, 1.35, -5.825], [-5.804, 8.208, -3.869], [-7.738, 4.104, -3.869], [-5.804, 2.736, -3.869], [-3.869, 4.104, -3.869], [1.935, 2.736, -3.869], [-7.738, 9.576, -3.869], [-1.935, 2.736, -3.869], [0.0, 4.104, -3.869], [-7.738, 5.472, -1.935], [-5.804, 6.84, -1.935], [-3.869, 5.472, -1.935], [-1.935, 6.84, -1.935], [0.0, 0.0, -1.935], [-9.673, 6.84, -1.935], [0.0, 5.472, -1.935], [-1.935, 1.368, -1.935], [-5.804, 8.208, 0.0], [-7.738, 4.104, 0.0], [-5.804, 2.736, 0.0], [-3.869, 4.104, 0.0], [1.935, 2.736, 0.0], [-7.738, 9.576, 0.0], [-1.935, 2.736, 0.0], [0.0, 4.104, 0.0], [-7.738, 5.472, 1.935], [-5.804, 6.84, 1.935], [-3.869, 5.472, 1.935], [-1.935, 6.84, 1.935], [0.0, 0.0, 1.935], [-9.673, 6.84, 1.935], [0.0, 5.472, 1.935], [-1.935, 1.368, 1.935], [-5.804, 8.208, 3.869], [-7.738, 4.104, 3.869], [-5.804, 2.736, 3.869], [-3.869, 4.104, 3.869], [1.935, 2.736, 3.869], [-7.738, 9.576, 3.869], [-1.935, 2.736, 3.869], [0.0, 4.104, 3.869], [-7.711, 5.457, 5.856], [-5.805, 6.868, 5.86], [-3.905, 5.479, 5.79], [-1.962, 6.838, 5.801], [0.008, -0.026, 5.819], [-9.664, 6.805, 5.829], [-0.003, 5.532, 5.734], [-1.915, 1.369, 5.757], [0.016, 4.151, 7.608], [-7.721, 9.503, 7.735], [-3.952, 4.107, 7.712], [-7.701, 4.12, 7.839], [-9.718, 8.208, 7.735], [-1.959, 8.132, 7.783], [-5.743, 8.195, 7.858], [-1.962, 2.851, 7.582], [0.037, 5.351, 9.642], [-3.888, 5.479, 9.631], [-8.042, 10.665, 9.768], [-1.907, 6.716, 9.72], [-1.963, 1.367, 9.379], [-5.471, 7.262, 10.078], [-7.596, 4.608, 10.204], [-10.034, 7.391, 9.984], [-0.551, 2.772, 10.701], [-7.801, 7.52, 11.231], [-3.843, 3.754, 11.362], [1.5, 4.056, 12.038], [-1.748, 4.988, 11.918], [-1.987, 7.932, 12.111], [-5.527, 5.525, 12.164], [-4.952, 8.737, 12.338], [-10.669, 6.047, 12.149], [-2.661, 1.547, 12.011], [-8.157, 5.783, 13.058], [-7.55, 9.202, 13.074], [-0.677, 2.931, 13.979], [-3.746, 3.623, 14.118], [-3.498, 6.623, 14.296], [-9.365, 7.812, 14.392], [-0.404, 6.01, 14.288], [-6.457, 7.228, 14.491], [2.605, 5.461, 14.455], [-6.778, 4.125, 14.585], [-9.832, 4.83, 14.865], [0.348, 1.392, 16.155], [-7.732, 8.935, 16.331], [-8.036, 6.104, 16.375], [-2.492, 1.936, 16.028], [0.828, 4.09, 16.095], [-1.575, 7.774, 16.073], [-2.077, 4.732, 16.07], [-4.661, 8.288, 16.239], [-5.06, 5.45, 16.246], [-9.838, 4.793, 18.059], [-6.355, 7.242, 18.077], [-6.845, 4.18, 18.004], [2.648, 5.41, 17.936], [-9.426, 7.834, 18.024], [-0.329, 6.022, 17.902], [-0.833, 3.0, 17.964], [-3.32, 6.619, 17.968], [-3.841, 3.579, 17.928], [0.47, 1.154, 20.137], [-7.687, 9.054, 20.216], [-8.108, 6.017, 20.201], [-2.543, 1.763, 20.106], [0.939, 4.208, 20.12], [-1.665, 7.827, 20.135], [-2.07, 4.798, 20.102], [-4.656, 8.455, 20.237], [-5.081, 5.394, 20.133], [-0.76, 2.969, 21.866], [2.691, 5.473, 21.953], [-9.44, 7.759, 21.998], [-3.869, 3.653, 21.905], [-0.381, 6.021, 21.894], [-6.742, 4.248, 22.006], [-3.433, 6.538, 21.972], [-9.9, 4.93, 22.062], [-6.307, 7.082, 22.043]]}}, {"contact_face": "(001)", "contact_strains_percent": [6.1, 0.0], "area_angstrom2": 63.5, "formula": "Al36Cu18Hf42P43", "electron_barrier_eV": 0.45, "hole_barrier_eV": 1.81, "interface_energy_J_per_m2": 0.21, "k_mesh": [4, 4, 1], "largest_force_eV_per_angstrom": 0.065, "relaxation_settled": true, "thickest_mixed_layer_angstrom": 0.0, "contact_atoms": 60, "contact_atoms_over_3.6_angstrom_from_the_semiconductors": 41, "structure_from_the_learned_potential": {"lattice_angstrom": [[3.869, 5.472, 0.0], [-7.738, 5.472, 0.0], [-0.119, 2.395, 42.714]], "species": ["Hf", "Hf", "Hf", "Hf", "Hf", "Hf", "Cu", "Cu", "Cu", "Cu", "Cu", "Cu", "Hf", "Hf", "Hf", "Hf", "Hf", "Hf", "P", "P", "P", "P", "P", "P", "Al", "Al", "Al", "Al", "Al", "Al", "P", "P", "P", "Al", "P", "Al", "P", "Al", "P", "Al", "P", "Al", "P", "Al", "P", "Al", "P", "Al", "P", "Al", "P", "Al", "P", "Al", "P", "Al", "P", "Al", "P", "Al", "P", "Al", "P", "Al", "P", "Al", "P", "Al", "P", "Al", "P", "Al", "P", "Al", "P", "P", "P", "P", "Al", "Al", "Al", "Al", "P", "P", "Al", "P", "Al", "P", "Al", "Al", "Al", "P", "P", "P", "P", "P", "P", "Hf", "Hf", "Hf", "Hf", "Hf", "Hf", "Hf", "Hf", "Hf", "Hf", "Hf", "Hf", "Cu", "Cu", "Cu", "Cu", "Cu", "Cu", "Hf", "Hf", "Hf", "Hf", "Hf", "Hf", "Hf", "Hf", "Hf", "Hf", "Hf", "Hf", "Cu", "Cu", "Cu", "Cu", "Cu", "Cu", "Hf", "Hf", "Hf", "Hf", "Hf", "Hf"], "cartesian_positions_angstrom": [[-3.038, 3.008, -15.7], [-1.281, 5.545, -15.715], [1.427, 3.895, -15.669], [-5.658, 4.86, -15.428], [-3.692, 7.426, -15.454], [-0.586, 1.091, -15.399], [0.744, 6.227, -14.363], [-1.295, 7.939, -14.275], [-6.04, 7.344, -14.093], [-0.768, 3.469, -13.9], [-3.438, 4.809, -13.819], [-3.854, 9.537, -13.814], [1.536, 4.551, -12.611], [-1.383, 5.911, -12.415], [-2.659, 2.32, -12.195], [-4.386, 7.076, -12.052], [0.24, 1.219, -12.01], [-1.766, 8.915, -11.964], [-3.542, 4.671, -11.51], [-0.47, 3.657, -11.471], [-4.082, 9.613, -11.357], [-1.917, 7.04, -9.879], [1.933, 6.826, -9.784], [-5.857, 6.88, -9.733], [-0.01, 5.453, -9.764], [-3.845, 5.653, -9.407], [-3.893, 10.934, -9.386], [-1.911, 2.71, -7.793], [-1.868, 8.214, -7.78], [-5.864, 8.226, -7.776], [-0.037, 4.132, -7.787], [-3.821, 4.105, -7.672], [-3.861, 9.484, -7.615], [-3.863, 5.499, -5.76], [-1.916, 6.847, -5.841], [-7.737, 5.483, -5.752], [-5.814, 6.851, -5.834], [0.002, 5.462, -5.805], [-1.934, 1.366, -5.836], [-1.935, 8.208, -3.869], [-3.869, 4.104, -3.869], [1.935, 2.736, -3.869], [-3.869, 9.576, -3.869], [-1.935, 2.736, -3.869], [0.0, 4.104, -3.869], [-3.869, 5.472, -1.935], [-1.935, 6.84, -1.935], [-7.738, 5.472, -1.935], [-5.804, 6.84, -1.935], [0.0, 5.472, -1.935], [-1.935, 1.368, -1.935], [-1.935, 8.208, 0.0], [-3.869, 4.104, 0.0], [-5.804, 8.208, 0.0], [-3.869, 9.576, 0.0], [-1.935, 2.736, 0.0], [0.0, 4.104, 0.0], [-3.869, 5.472, 1.935], [-1.935, 6.84, 1.935], [-7.738, 5.472, 1.935], [-5.804, 6.84, 1.935], [0.0, 5.472, 1.935], [-1.935, 1.368, 1.935], [-1.935, 8.208, 3.869], [-3.869, 4.104, 3.869], [-5.804, 8.208, 3.869], [-3.869, 9.576, 3.869], [-1.935, 2.736, 3.869], [0.0, 4.104, 3.869], [-3.862, 5.493, 5.763], [-1.924, 6.845, 5.806], [-7.746, 5.452, 5.819], [-5.817, 6.83, 5.799], [-0.008, 5.457, 5.817], [-1.938, 1.347, 5.803], [-3.84, 4.115, 7.683], [-3.878, 9.543, 7.786], [-0.033, 4.1, 7.791], [-5.842, 8.209, 7.707], [-1.908, 8.234, 7.711], [-1.936, 2.698, 7.729], [-3.82, 5.596, 9.504], [-5.852, 6.796, 9.619], [1.924, 6.737, 9.652], [-3.893, 10.857, 9.766], [-1.884, 6.903, 9.677], [-0.033, 5.418, 9.779], [-3.759, 4.187, 11.34], [-5.841, 8.278, 11.414], [-1.925, 8.417, 11.478], [-1.943, 2.632, 11.534], [-0.089, 4.097, 11.806], [-3.936, 9.611, 11.851], [-3.301, 5.179, 13.326], [1.467, 6.493, 13.356], [-5.972, 7.063, 13.453], [-1.217, 8.002, 13.725], [-0.898, 5.568, 14.131], [1.732, 4.07, 14.227], [-3.594, 7.59, 14.238], [-5.559, 4.844, 14.607], [-0.336, 1.296, 14.719], [-2.85, 3.097, 14.767], [-5.724, 7.266, 16.432], [-1.386, 7.922, 16.453], [1.244, 6.161, 16.507], [-0.53, 3.672, 16.533], [-3.956, 9.805, 16.516], [-3.203, 5.419, 16.535], [-2.932, 3.048, 17.916], [-0.284, 1.274, 17.926], [-5.506, 4.857, 17.897], [-0.996, 5.841, 18.312], [1.625, 3.943, 18.325], [-3.542, 7.599, 18.307], [-0.695, 3.473, 19.776], [-5.836, 7.091, 19.763], [-3.266, 5.276, 19.782], [1.327, 6.311, 19.743], [-3.82, 9.955, 19.76], [-1.249, 8.151, 19.761], [-2.907, 3.043, 21.862], [-0.336, 1.223, 21.83], [-5.492, 4.877, 21.872], [-0.957, 5.815, 21.77], [1.623, 3.995, 21.749], [-3.536, 7.626, 21.765], [-1.315, 8.083, 23.54], [1.367, 6.184, 23.533], [-3.944, 9.916, 23.442], [-3.248, 5.347, 23.497], [-0.558, 3.496, 23.368], [-5.837, 7.241, 23.363], [-2.868, 3.058, 25.074], [-0.255, 1.265, 25.134], [-5.521, 4.926, 25.131], [-0.939, 5.719, 24.996], [1.611, 3.948, 25.178], [-3.628, 7.64, 25.013]]}, "structure_relaxed_in_r2scan": {"lattice_angstrom": [[3.869, 5.472, 0.0], [-7.738, 5.472, 0.0], [-0.097, 2.428, 42.856]], "species": ["Hf", "Hf", "Hf", "Hf", "Hf", "Hf", "Cu", "Cu", "Cu", "Cu", "Cu", "Cu", "Hf", "Hf", "Hf", "Hf", "Hf", "Hf", "P", "P", "P", "P", "P", "P", "Al", "Al", "Al", "Al", "Al", "Al", "P", "P", "P", "Al", "P", "Al", "P", "Al", "P", "Al", "P", "Al", "P", "Al", "P", "Al", "P", "Al", "P", "Al", "P", "Al", "P", "Al", "P", "Al", "P", "Al", "P", "Al", "P", "Al", "P", "Al", "P", "Al", "P", "Al", "P", "Al", "P", "Al", "P", "Al", "P", "P", "P", "P", "Al", "Al", "Al", "Al", "P", "P", "Al", "P", "Al", "P", "Al", "Al", "Al", "P", "P", "P", "P", "P", "P", "Hf", "Hf", "Hf", "Hf", "Hf", "Hf", "Hf", "Hf", "Hf", "Hf", "Hf", "Hf", "Cu", "Cu", "Cu", "Cu", "Cu", "Cu", "Hf", "Hf", "Hf", "Hf", "Hf", "Hf", "Hf", "Hf", "Hf", "Hf", "Hf", "Hf", "Cu", "Cu", "Cu", "Cu", "Cu", "Cu", "Hf", "Hf", "Hf", "Hf", "Hf", "Hf"], "cartesian_positions_angstrom": [[-3.094, 2.948, -15.676], [-1.246, 5.549, -15.742], [1.42, 3.849, -15.684], [-5.688, 4.8, -15.493], [-3.724, 7.434, -15.529], [-0.6, 1.046, -15.439], [0.754, 6.19, -14.29], [-1.379, 7.896, -14.232], [-6.043, 7.251, -14.113], [-0.802, 3.417, -13.974], [-3.412, 4.915, -13.935], [-3.828, 9.484, -13.849], [1.537, 4.445, -12.604], [-1.334, 5.872, -12.372], [-2.684, 2.312, -12.133], [-4.437, 7.122, -11.988], [0.217, 1.207, -11.974], [-1.772, 8.937, -11.928], [-3.569, 4.725, -11.627], [-0.515, 3.618, -11.53], [-4.084, 9.626, -11.331], [-1.952, 7.061, -9.916], [1.948, 6.837, -9.732], [-5.876, 6.856, -9.713], [0.014, 5.495, -9.832], [-3.861, 5.627, -9.445], [-3.901, 10.93, -9.352], [-1.888, 2.733, -7.787], [-1.881, 8.202, -7.806], [-5.877, 8.233, -7.786], [-0.028, 4.179, -7.812], [-3.824, 4.098, -7.688], [-3.869, 9.476, -7.59], [-3.865, 5.496, -5.783], [-1.917, 6.852, -5.836], [-7.736, 5.49, -5.756], [-5.814, 6.86, -5.828], [0.006, 5.473, -5.822], [-1.928, 1.382, -5.823], [-1.935, 8.208, -3.869], [-3.869, 4.104, -3.869], [1.935, 2.736, -3.869], [-3.869, 9.576, -3.869], [-1.935, 2.736, -3.869], [0.0, 4.104, -3.869], [-3.869, 5.472, -1.935], [-1.935, 6.84, -1.935], [-7.738, 5.472, -1.935], [-5.804, 6.84, -1.935], [0.0, 5.472, -1.935], [-1.935, 1.368, -1.935], [-1.935, 8.208, 0.0], [-3.869, 4.104, 0.0], [-5.804, 8.208, 0.0], [-3.869, 9.576, 0.0], [-1.935, 2.736, 0.0], [0.0, 4.104, 0.0], [-3.869, 5.472, 1.935], [-1.935, 6.84, 1.935], [-7.738, 5.472, 1.935], [-5.804, 6.84, 1.935], [0.0, 5.472, 1.935], [-1.935, 1.368, 1.935], [-1.935, 8.208, 3.869], [-3.869, 4.104, 3.869], [-5.804, 8.208, 3.869], [-3.869, 9.576, 3.869], [-1.935, 2.736, 3.869], [0.0, 4.104, 3.869], [-3.867, 5.492, 5.768], [-1.93, 6.849, 5.803], [-7.75, 5.452, 5.821], [-5.821, 6.832, 5.788], [-0.015, 5.458, 5.823], [-1.944, 1.35, 5.793], [-3.85, 4.12, 7.672], [-3.89, 9.539, 7.76], [-0.038, 4.103, 7.784], [-5.85, 8.201, 7.709], [-1.917, 8.235, 7.724], [-1.946, 2.705, 7.726], [-3.823, 5.594, 9.507], [-5.871, 6.774, 9.59], [1.914, 6.742, 9.622], [-3.918, 10.838, 9.754], [-1.889, 6.915, 9.686], [-0.042, 5.423, 9.782], [-3.771, 4.16, 11.315], [-5.876, 8.239, 11.396], [-1.948, 8.417, 11.524], [-1.949, 2.626, 11.52], [-0.102, 4.094, 11.789], [-3.987, 9.588, 11.796], [-3.304, 5.152, 13.263], [1.5, 6.534, 13.342], [-5.934, 7.076, 13.454], [-1.199, 8.019, 13.747], [-0.87, 5.571, 14.09], [1.823, 4.1, 14.172], [-3.575, 7.56, 14.336], [-5.571, 4.851, 14.621], [-0.312, 1.35, 14.724], [-2.824, 3.138, 14.786], [-5.728, 7.289, 16.438], [-1.376, 7.925, 16.475], [1.274, 6.185, 16.476], [-0.495, 3.719, 16.527], [-3.956, 9.834, 16.532], [-3.22, 5.417, 16.598], [-2.881, 3.048, 17.934], [-0.287, 1.324, 17.953], [-5.524, 4.839, 17.958], [-0.963, 5.816, 18.342], [1.628, 3.94, 18.35], [-3.543, 7.645, 18.321], [-0.683, 3.459, 19.862], [-5.835, 7.098, 19.838], [-3.24, 5.295, 19.858], [1.336, 6.309, 19.814], [-3.825, 9.961, 19.845], [-1.233, 8.159, 19.814], [-2.907, 3.045, 21.913], [-0.333, 1.218, 21.908], [-5.474, 4.875, 21.919], [-0.941, 5.83, 21.818], [1.626, 3.982, 21.81], [-3.517, 7.635, 21.812], [-1.305, 8.045, 23.632], [1.306, 6.183, 23.589], [-3.925, 9.878, 23.535], [-3.214, 5.377, 23.532], [-0.568, 3.54, 23.458], [-5.792, 7.232, 23.464], [-2.853, 3.079, 25.2], [-0.273, 1.269, 25.226], [-5.504, 4.918, 25.246], [-0.951, 5.72, 25.178], [1.602, 3.949, 25.302], [-3.607, 7.619, 25.157]]}}], "notes_on_the_results": {"notes": ["in cells 1 and 2 the two interfaces together are rich in the semiconductor's anions, as the search could choose among a face's endings and add atoms; a real contact with fewer to draw on could have another barrier", "in 1 of its 2 cells the two crystals have mixed, so the interface isn't abrupt: the barrier there is that of the mixed layer found, and not of the contact's own crystal and face, and the interface energy includes the heat of that reaction, as far as this thin cell and short search let it go", "the search could add or remove atoms at the chemical potentials given, as if from a reservoir, and the interface energy includes what that gained; had the two crystals been their only source, with pure elements left over, the same cells would give 0.74 J/m², or less if those elements reacted in turn"]}, "run_times": ["structure search with the learned potential PET-MAD, 4 runs (139 to 172 atoms): 441 to 925 s each on 16 vCPUs (AMD EPYC, Intel Xeon).", "r²SCAN relaxation in our DFT code, 2 runs (139 to 172 atoms): 315 to 449 s each on 16 vCPUs (Intel Xeon).", "r²SCAN single point in our DFT code (172 atoms): 1,829 s on 16 vCPUs (Intel Xeon).", "r²SCAN single point in our DFT code (139 atoms): 380 s on 16 vCPUs (Intel Xeon)."]}